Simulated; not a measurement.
{"formula": "Ti2O3", "space_group": "P-1", "property": "a calculation that gave no result", "of": {"calculation": "a search for hops in a learned potential", "settings": {"ion": "O", "by": "vacancy"}}, "method": {"name": "a search for hops in a learned potential, for the crystal as relaxed in r²SCAN+U (U = 1.4 eV on Ti)", "program": "UPET 0.3.1, and the DFT code"}, "notes": ["The remaining notes are on the crystal's structure and ground state.", "A real form can lie above another if it is made at high pressure or temperature. DFT can also misrank two forms, as r²SCAN puts rutile above anatase, and hcp Co above bcc.", "r²SCAN+U can choose the wrong magnetic order, or give one to a crystal that really has none.", "A U can give moments to a compound with one d electron that really has none, as it does the metal SrVO₃, and VO₂, whose ions really pair.", "With a U, an order of the d orbitals can distort a crystal far more than it really does."], "caution": "The crystal's structure or ground state is in some doubt; see the notes after the results.", "structure": {"cell": {"a": 5.151, "b": 5.219, "c": 5.5, "alpha": 118.08, "beta": 90.31, "gamma": 119.2}, "sites": [["Ti", "2i", 0.1432, 0.2901, 0.4471], ["Ti", "2i", 0.3527, 0.7088, 0.0561], ["O", "2i", 0.0566, 0.7963, 0.2407], ["O", "2i", 0.2418, 0.8114, 0.7491], ["O", "2i", 0.4601, 0.5027, 0.2542]], "relaxed_in": "r²SCAN+U (U = 1.4 eV on Ti)", "starting_structure": "a measured one from the Crystallography Open Database"}, "ground_state": {"method": "r²SCAN+U", "program": "dft", "energy_above_hull_meV_per_atom": 11, "magnetic_order": "antiferromagnetic", "kind_of_order_is_decided_in_this_method": false}, "notes_on_the_results": {"notes": ["No barrier is given for O by vacancies, since the search in the learned potential failed to reach the saddle of a hop that may decide the barrier. So DFT had no sound path to calculate. The search ran in the learned potential PET-OMat, in a supercell of 80 atoms that repeats every 10.3 Å, with the crystal's lattice held. The vacancy and its saddles were then relaxed again in a cell of 320 atoms (15.1 Å), whose energies are given. The potential has no notion of charge. The vacancy is lowest at O3. It is 0.01 eV higher at O2 and 0.02 eV higher at O1. Energies are counted from the vacancy's lowest form. The vacancy's lowest hops are one from O3 to O1, of 2.96 Å, with its saddle at 1.08 eV; one from O2 to O1, of 2.90 Å, at 1.08 eV; one from O3 to O2, of 2.73 Å along [1 −1 0], at 1.48 eV; one from O3 to O1, of 2.70 Å along [210], at 1.50 eV; one from O2 to O1, of 2.80 Å along [120], at 1.53 eV. Of 25 candidate hops, 17 were followed to a saddle. As the potential relaxes them, without DFT, the hops that it followed to a saddle cross the crystal along [011] at 1.48 eV, which is at best an upper limit. That figure doesn't count as a value. Halfway along, and roughly relaxed by the potential in the smaller cell, 2 hops whose saddles weren't reached lie at 1.04 eV and 1.06 eV. The search broke down there, so that is no result. Their bands had their highest images at 0.69 eV and 1.07 eV when given up, which is no result either. Every barrier, place, length and energy here, but the perfect crystal's, comes from structures that the learned potential relaxed and DFT didn't. Fixed settings of the search for hops, unless a run says otherwise: BFGS relaxes the defect's forms to 0.015 eV/Å or for 150 steps, whichever comes first. Each hop is first relaxed halfway along, in up to 5 of the roomiest ways past the atoms in between. Only hops that may bear on a barrier, and a few more, get a band, by one of those ways. Another way gets one only if its middle lies below that band's top, so a lower way can be missed. A band starts with 5 to 9 images between its ends, and has springs of 1 eV/Å² and the improved tangent. FIRE moves it to 0.3 eV/Å or for 25 steps, and then, with its top image climbing and looser limits for the others, to 0.04 eV/Å or for 80 steps. A band that passes a resting place is split there. A top image that hasn't settled is then moved on its own, by BFGS. A hop is given up if its ends relax to other places, if over 0.12 eV/Å is left on its top image, or if an atom jumps over 2.2 Å between images. In a larger cell BFGS relaxes each form and saddle to 0.01 eV/Å or for 110 steps, with a saddle kept from moving along its band. Any band still running 120 minutes into the search is stopped, and so is any relaxation at 180 minutes. Within one search, any second potential only recalculates the energies, with no atom moved, and its figures aren't given here.", "The remaining notes are on the crystal's structure and ground state.", "The crystal's structure is within 0.1 Å of space group C2/c.", "The crystal's relaxation began in space group R-3c with 10 atoms in the primitive cell, and didn't keep that symmetry.", "The crystal lies 11 meV per atom above another structure of this formula, one from OQMD in space group Immm.", "The magnetic order is undecided, since a last start reached a state below the one that is given, and no other orders were tried there.", "Relaxed from the opposed order's symmetrised structure and larger moments, the crystal reaches a state with parallel spins that lies 0.8 meV per Ti below the state that is given, with a gap of about 0.7 eV. So it would distort, and the values are the undistorted crystal's."]}, "run_times": {"this_calculation": ["The learned potential PET-OMat, relaxations and nudged elastic bands for a vacancy's hops, then single points of the smaller cell in MACE-MPA-0 (79 atoms, at least 17 paths, minima and saddles relaxed again with 319 atoms): 21 min on 16 vCPUs (AMD EPYC)."]}}